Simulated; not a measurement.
{"formula": "GdY2Cu3In3", "space_group": "Amm2", "property": "magnetic ground state among collinear orders", "method": {"name": "r²SCAN", "program": "dft", "known_error": "On compounds whose moments are Gd's in our tests, it told rightly whether a magnet has a net moment or is an antiferromagnet in 74 of 88, and gave a net moment to 14 of the 68 antiferromagnets. Its competing phases and elements may have used any of our builds. Put on one zero, their energies agreed within 0.13 meV per atom in nine of ten, but about one magnetic run in fifty ended in another state."}, "notes": ["The moments are spins alone, and a site's is that within a sphere whose radius is about 0.4 of its atom's shortest bond.", "r²SCAN can choose the wrong magnetic order in a metal."], "caution": "Some of these results are doubtful; see the notes after them.", "values": {"magnetic_order": "antiferromagnetic", "kind_of_order_is_decided_in_this_method": true, "net_moment_μB_per_formula_unit": 0.0, "site_moments_μB": {"Gd": [7.14, -7.14]}, "list_of_orders": [{"order": "the ground state's order (spins opposed in all of the Gd–Gd pairs at 3.89 Å and 2/3 at 7.50 Å)", "energy_meV_per_magnetic_atom": -2.0}, {"order": "spins opposed in none of the Gd–Gd pairs at 3.89 Å and 2/3 at 7.50 Å", "energy_meV_per_magnetic_atom": -0.5}, {"order": "parallel spins", "energy_meV_per_magnetic_atom": 0}, {"order": "spins opposed in all of the Gd–Gd pairs at 3.89 Å and none at 7.50 Å", "energy_meV_per_magnetic_atom": 3.3}]}, "structure": {"cell": {"a": 3.923, "b": 12.924, "c": 7.477}, "sites": [["Gd", "2a", 0, 0, 0], ["Y", "4d", 0, 0.2053, 0.3836], ["Cu", "2a", 0, 0, 0.588], ["Cu", "4e", 0.5, 0.1674, 0.0884], ["In", "2b", 0.5, 0, 0.3358], ["In", "4e", 0.5, 0.127, 0.7146]], "relaxed_in": "r²SCAN", "starting_structure": "a calculated one from the Open Quantum Materials Database"}, "ground_state": {"method": "r²SCAN", "program": "dft", "energy_above_hull_meV_per_atom": 0}, "notes_on_the_results": {"notes": ["By their coarse meshes of k-points, the list's energies can be several meV off.", "Spins are opposed in all of the Gd–Gd pairs at 3.92 Å. The spins form alternating (120) layers, 3.4 Å apart.", "This is the lowest state found from six collinear starts. The list's distances and energies, per Gd, are from rougher runs with fewer k-points, on the structure relaxed from parallel spins. With the two compared states relaxed and with the full k-points, this state lies 7.4 meV per Gd below parallel spins. The list leaves out further states, from +7.3 up."]}}